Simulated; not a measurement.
{"formula": "CaLa2Pd4Ga2", "space_group": "C2/m", "property": "Bader charges", "method": {"name": "r²SCAN, with Bader's analysis of the density", "program": "our DFT code", "known_error": "In our tests on over 100 crystals, our DFT code's and VASP's mean charges of an element differed by 0.01 e in the median, and by about 0.3 e at most, in perchlorates, where our DFT code's match a calculation with all the electrons."}, "notes": ["Sites are numbered by element in the order of the structure's list, and are given only where an element's atoms differ by 0.05 e or more.", "A Bader charge is not an oxidation state: in a salt it's usually smaller, and in an alloy it also counts how the atoms share the space.", "Our own script averages the atoms' charges, and gives any maximum of the density on a bond between two like atoms of a non-metal or metalloid to those atoms.", "Electrons between the atoms, as in an electride, count as an atom's unless the density has a maximum there."], "values": {"mean_charges_e": {"Ca": 1.43, "La": 1.4, "Pd": -1.01, "Ga": -0.09}, "charges_of_unlike_sites_e": {"Pd1": -1.09, "Pd2": -0.94}, "mean_basin_volumes_Å3": {"Ca": 15.1, "La": 23.2, "Pd": 24.1, "Ga": 20.1}}, "structure": {"cell": {"a": 10.402, "b": 4.4, "c": 8.74, "beta": 98.23}, "sites": [["Ca", "2a", 0, 0, 0], ["La", "4i", 0.3819, 0, 0.6241], ["Pd", "4i", 0.0908, 0, 0.6357], ["Pd", "4i", 0.2708, 0, 0.9119], ["Ga", "4i", 0.3131, 0, 0.2124]], "relaxed_in": "r²SCAN", "starting_structure": "a calculated one from the Open Quantum Materials Database"}, "ground_state": {"method": "r²SCAN", "program": "our DFT code", "energy_above_hull_meV_per_atom": 51, "magnetic_order": "none"}, "run_times": {"this_property": ["Our DFT code, r²SCAN single point with Bader charges (9 atoms, 480 k-points): 27 s on 16 vCPUs (Intel Xeon)."]}}